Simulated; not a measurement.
{"formula": "BiSnSbO6", "space_group": "P312", "property": "point defect", "of": {"defect": "Sn on Bi's site"}, "method": {"name": "HSE06 supercell at one k-point, with the atoms held where r²SCAN left them after a search in PBEsol, and corrected for its size", "program": "VASP 6.6.1, with our DFT code for the band gap and the permittivities, and pydefect 0.10.1 for the correction"}, "notes": ["Charges from +1 to −1 were calculated, in a supercell of 72 atoms whose images lie 9.9 Å apart. There, at one mean-value k-point, away from Γ, VASP relaxed eight defect structures with PBEsol, and then, with r²SCAN, the best at each charge that the defect held. A relaxation stops, often at its first step in the second functional, once it is predicted to gain under 4 meV more in the first or 8 meV in the second, and that gain is counted. One that runs out of steps may have up to 50 meV left. The size correction (after Kumagai and Oba) uses a static permittivity of 23 to 25 by axis.", "Only the nearest neighbours are listed, so longer bonds may be left out.", "In such a compound of Bi, HSE06's gap may be too wide as well as too narrow, and the levels' depths err with it.", "The remaining notes are on the crystal's structure and ground state.", "With spin–orbit coupling a gap in r²SCAN is usually too narrow, so it needn't be nearer the real one than the gap without."], "caution": "Some of these results are doubtful; see the notes after them.", "structure": {"cell": {"a": 5.357, "c": 4.965}, "sites": [["Bi", "1a", 0, 0, 0], ["Sn", "1d", "1/3", "2/3", 0.5], ["Sb", "1f", "2/3", "1/3", 0.5], ["O", "6l", 0.3697, 0.01, 0.2791]], "relaxed_in": "r²SCAN", "starting_structure": "a calculated one, made by putting other elements into a structure from the Materials Project or the Crystallography Open Database and relaxing it with the learned potential PET-OMat"}, "values": {"host_band_gap_eV": 3.45, "stable_charges": [1, -1], "transition_levels": [{"charges": "+1/-1", "above_valence_band_eV": 1.92, "below_conduction_band_eV": 1.53}]}, "ground_state": {"method": "r²SCAN", "program": "our DFT code", "energy_above_hull_meV_per_atom": 30, "magnetic_order": "none"}, "notes_on_the_results": {"notes": ["VASP then ran HSE06 on three of the defect's structures and on the perfect cell, with the atoms held. Those are the states that were stable in r²SCAN or might become so, and the hybrid hasn't tested any other charge. The valence-band top is the perfect cell's highest level, moved by r²SCAN's step from its k-point to the true top, and the gap of 3.4 eV is HSE06's by our DFT code. These values leave out spin–orbit coupling, which narrows the ground state's gap by 0.39 eV.", "As the Fermi level rises through the gap, the defect's charge goes from +1 to −1. (+1/−1) lies 1.92 eV above the valence-band top and 1.53 eV below the conduction-band bottom. It takes more than one electron at once (negative U), and there the charge 0 lies 0.12 eV higher.", "Counting from the valence-band top, the study from r²SCAN's energies, in the same gap, has (+1/−1) at 2.04 eV.", "At a charge of −1, it has 6 O at 2.44 Å, where Bi had 6 O at 2.40 Å. At a charge of +1, it has 6 O at 2.21 Å, where Bi had 6 O at 2.40 Å.", "Another form of this crystal is 1 meV per atom lower, so this one may be unstable to a distortion that this supercell can't hold.", "The remaining notes are on the crystal's structure and ground state.", "Without spin–orbit coupling, a wide gap in r²SCAN of an oxide of Bi is typically within about 10% of the measured edge of absorption."], "on_the_method": {"known_error": "This sort of defect wasn't checked systematically, but donors' levels deeper than 0.1 eV were 0.3 eV from measured ones on average, and anion vacancies' 0.5 eV."}}, "run_times": {"this_property": ["Our DFT code, r²SCAN single point (9 atoms, 96 k-points): 7 s on 4 vCPUs (AMD EPYC).", "Our DFT code, HSE06 single point with band energies (9 atoms, 96 k-points, bands at 2 k-points): 46 s on 16 vCPUs (Intel Xeon).", "Our DFT code, r²SCAN single point with band energies (9 atoms, 150 k-points, bands at 4 k-points): 14 s on 4 vCPUs (Intel Xeon).", "Our DFT code, r²SCAN DFPT Γ-point phonons, permittivity and Born charges with their ground state (9 atoms, 96 k-points, further k-points of its own for the field's response): 39 s on 16 vCPUs (Intel Xeon).", "pydefect, finite-size charge corrections, 9 runs: 2 to 3 s each on 4 vCPUs (AMD EPYC), summing to 21 s.", "Its runs, timed or not, include those on the perfect crystal, and the semilocal search for the defect's structures."]}}